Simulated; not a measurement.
{"formula": "Al2V2O7", "space_group": "C2/c", "property": "magnetic ground state among collinear orders", "method": {"name": "r²SCAN+U (U = 1 eV on V)", "program": "dft", "known_error": "On oxides and halides with a U in our tests, it told rightly whether a magnet has a net moment or is an antiferromagnet in 158 of 184, missed measured ordered moments by 0.3 μB on average, and gave an order to 10 of 11 that really have none. Its competing phases and elements may have used one too. Put on one zero, their energies agreed within 0.13 meV per atom in nine of ten, but about one magnetic run in fifty ended in another state."}, "notes": ["The moments are spins alone, and a site's is that within a sphere whose radius is about 0.4 of its atom's shortest bond.", "A label such as O1 counts that element's sites, in the structure's order.", "A U can give moments to a compound with one d electron that really has none, as it does the metal SrVO₃, and VO₂, whose ions really pair."], "caution": "Some of these results are doubtful; see the notes after them.", "structure": {"cell": {"a": 6.485, "b": 8.013, "c": 10.089, "beta": 106.77}, "sites": [["Al", "8f", 0.0521, 0.1713, 0.4861], ["V", "8f", 0.2353, 0.4753, 0.1984], ["O", "4e", 0, 0.5093, 0.25], ["O", "8f", 0.0496, 0.0282, 0.6267], ["O", "8f", 0.1686, 0.2943, 0.1059], ["O", "8f", 0.2243, 0.3368, 0.5905]], "relaxed_in": "r²SCAN+U (U = 1 eV on V)", "starting_structure": "a calculated one from the Alexandria database"}, "values": {"magnetic_order": "ferromagnetic", "kind_of_order_is_decided_in_this_method": false, "net_moment_μB_per_formula_unit": 2.0, "magnetisation_T": 0.19, "site_moments_μB": {"V": 0.77, "O1": -0.1, "O3": -0.03}, "list_of_orders": [{"order": "spins opposed in all of the V–V pairs at 3.29 Å, none at 3.50 Å, half at 4.13 Å, half at 4.29 Å and none at 5.44 Å", "energy_meV_per_magnetic_atom": -0.2}, {"order": "parallel spins", "energy_meV_per_magnetic_atom": 0}, {"order": "spins opposed in all of the V–V pairs at 3.29 Å, none at 3.50 Å, half at 4.13 Å, none at 4.29 Å and half at 5.44 Å", "energy_meV_per_magnetic_atom": 0.1}, {"order": "spins opposed in all of the V–V pairs at 3.29 Å, none at 3.50 Å, half at 4.13 Å, half at 4.29 Å and all at 5.44 Å", "energy_meV_per_magnetic_atom": 0.3}, {"order": "spins opposed in all of the V–V pairs at 3.29 Å, all at 3.50 Å, none at 4.13 Å, none at 4.29 Å and all at 5.44 Å", "energy_meV_per_magnetic_atom": 65}]}, "ground_state": {"method": "r²SCAN+U", "program": "dft", "energy_above_hull_meV_per_atom": 80}, "notes_on_the_results": {"notes": ["By their coarse meshes of k-points, the list's energies can be several meV off.", "The magnetic order is undecided, since the lowest states are too close to rank with confidence. One of them has opposed spins and no net moment, and the values are for another. The pairs that O bridges at over 140° are V–O–V at 3.50 Å (162°).", "No state is clearly lower than this one, of those found from 15 collinear starts. The list's distances and energies, per V, are from rougher runs with fewer k-points, on the structure relaxed from parallel spins. With the full k-points, and relaxed only where that promised a gain, the best other state lies 0.2 meV per V lower. That is so slight that parallel spins are shown by convention. The gap depends on the order: in r²SCAN+U and on the same k-points, another state, with opposed spins and no net moment, has a gap that is 0.19 eV wider. The list leaves out further states, from +0.4 up.", "The electrons with a U may settle in several states, and this is the lowest that a search found in this cell."]}}